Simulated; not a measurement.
{"formula": "Ti2PtZn2", "space_group": "I4/mmm", "property": "Bader charges", "method": {"name": "r²SCAN, with Bader's analysis of the density", "program": "our DFT code", "known_error": "In our tests on over 100 crystals, our DFT code's and VASP's mean charges of an element differed by 0.01 e in the median, and by about 0.3 e at most, in perchlorates, where our DFT code's match a calculation with all the electrons."}, "notes": ["A Bader charge is not an oxidation state: in a salt it's usually smaller, and in an alloy it also counts how the atoms share the space.", "Our own script averages the atoms' charges, and gives any maximum of the density on a bond between two like atoms of a non-metal or metalloid to those atoms.", "Electrons between the atoms, as in an electride, count as an atom's unless the density has a maximum there.", "The values leave out spin–orbit coupling.", "The remaining notes are on the crystal's structure and ground state.", "r²SCAN can give a metal moments that are too large, or that the real one lacks, and can choose the wrong order."], "values": {"mean_charges_e": {"Ti": 1.23, "Pt": -1.46, "Zn": -0.49}, "mean_basin_volumes_Å3": {"Ti": 10.9, "Pt": 21.2, "Zn": 16.2}}, "structure": {"cell": {"a": 2.823, "c": 18.954}, "sites": [["Ti", "4e", 0, 0, 0.3988], ["Pt", "2a", 0, 0, 0], ["Zn", "4e", 0, 0, 0.2042]], "relaxed_in": "r²SCAN", "starting_structure": "a calculated one from the Alexandria database"}, "ground_state": {"method": "r²SCAN", "program": "our DFT code", "energy_above_hull_meV_per_atom": 73, "magnetic_order": "antiferromagnetic"}, "run_times": {"this_property": ["Our DFT code, r²SCAN single point with Bader charges (5 atoms, 1,152 k-points, spin-polarised): 69 s on 4 vCPUs (AMD EPYC)."]}}